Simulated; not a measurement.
{"formula": "HgRh2Se4", "space_group": "Fd-3m", "property": "point defect", "of": {"defect": "Br on Se's site"}, "method": {"name": "HSE06 supercell at one k-point, with the atoms held where r²SCAN left them after a search in PBEsol, and corrected for its size", "program": "VASP 6.6.1, with our DFT code for the band gap and the permittivities, and pydefect 0.10.1 for the correction"}, "notes": ["Only the nearest neighbours are listed, so longer bonds may be left out.", "A shallow level's depth isn't the hybrid's own, since the model takes its mass and permittivity from the study in r²SCAN."], "caution": "Some of these results are doubtful; see the notes after them.", "values": {"host_band_gap_eV": 0.95, "stable_charges": [1, 0], "further_charges_may_be_stable": true, "transition_levels": [{"charges": "+1/0", "above_valence_band_eV": 0.94, "below_conduction_band_eV": 0.01, "kind": "shallow donor"}]}, "structure": {"origin_choice": 2, "cell": {"a": 10.717}, "sites": [["Hg", "8a", 0.125, 0.125, 0.125], ["Rh", "16d", 0.5, 0.5, 0.5], ["Se", "32e", 0.268, 0.268, 0.268]], "relaxed_in": "r²SCAN", "starting_structure": "a calculated one, made by putting other elements into a structure from the Materials Project or the Crystallography Open Database and relaxing it with the learned potential PET-OMat"}, "ground_state": {"method": "r²SCAN", "program": "our DFT code", "energy_above_hull_meV_per_atom": 2, "magnetic_order": "none"}, "notes_on_the_results": {"notes": ["Charges from +1 to −1 were calculated, in a supercell of 56 atoms whose images lie 10.7 Å apart. There, at one mean-value k-point, away from Γ, VASP relaxed ten defect structures with PBEsol, and then, with r²SCAN, the best at each charge that the defect held. A relaxation stops, often at its first step in the second functional, once it is predicted to gain under 4 meV more in the first or 8 meV in the second, and that gain is counted. One that runs out of steps may have up to 50 meV left. The size correction (after Kumagai and Oba) uses a static permittivity of 19.0, from our DFT code's perturbation theory with r²SCAN. That functional gives this crystal a direct gap of only 0.50 eV, so the permittivity is a rough one, from a coarse k-mesh that avoids the points of high symmetry.", "VASP then ran HSE06 on two of the defect's structures and on the perfect cell, with the atoms held. Those are the states that were stable in r²SCAN or might become so, and the hybrid hasn't tested any other charge. The valence-band top is the perfect cell's highest level, moved by r²SCAN's step from its k-point to the true top, and the gap of 1.0 eV is HSE06's by our DFT code. These values leave out spin–orbit coupling, which narrows the ground state's gap by 0.09 eV.", "As the Fermi level rises through the gap, the defect's charge goes from +1 to 0. (+1/0) is shallow: no deeper state of its electron was found, and a hydrogen-like model with a calculated band mass of 0.3 free-electron masses binds it by roughly 0.011 eV. No negative state was found to be stable in the gap.", "Counting from the valence-band top, the study from r²SCAN's energies, in the same gap, has (+1/0) shallow, about 0.011 eV from the conduction-band bottom by a hydrogen-like model.", "At a charge of +1, it has 3 Rh at 2.60 Å and 1 Hg at 2.96 Å, where Se had 3 Rh at 2.50 Å and 1 Hg at 2.65 Å.", "This method can miss carriers that trap themselves on low-spin Co in its oxides, so it may miss one on Rh here, and a shallow level may in truth be deep. At a charge of −1 the extra electrons spread widely from each of the search's usual starting structures that settled in PBEsol, whose conduction band lies too low. So four distorted starting structures were relaxed again at a k-point where that band lies 0.13 eV higher. None gave a settled structure with those electrons localised in the gap. A DX centre isn't ruled out.", "The remaining notes are on the crystal's structure and ground state.", "In r²SCAN, a gap as narrow as this crystal's is often half the real one, or less."], "on_the_method": {"known_error": "Twenty donors' levels were 0.13 eV from measured ones on average, but the eight deeper than 0.1 eV were 0.3 off and the worst 1.2."}}, "run_times": {"this_property": ["Our DFT code, r²SCAN single point (14 atoms, 3×3×3 k-mesh): 9 s on 4 vCPUs (Intel Xeon).", "Our DFT code, HSE06 single point with band energies (14 atoms, 4×4×4 k-mesh, bands at 2 k-points): 2.0 min on 16 vCPUs (Intel Xeon).", "Our DFT code, HSE06 single point (14 atoms, 4×4×4 k-mesh): 22 s on 16 vCPUs (AMD EPYC).", "Our DFT code, r²SCAN single point with band energies (14 atoms, 4×4×4 k-mesh, bands at 4 k-points): 17 s on 4 vCPUs (Intel Xeon).", "Our DFT code, r²SCAN DFPT permittivity and Born charges with their ground state (14 atoms, 3×3×3 k-mesh): 8.6 min on 4 vCPUs (Intel Xeon).", "Our DFT code, r²SCAN DFPT Γ-point phonons with their ground state (14 atoms, 3×3×3 k-mesh): 14 min on 16 vCPUs (Intel Xeon).", "pydefect, finite-size charge corrections, 10 runs: 2 to 3 s each on 4 vCPUs, summing to 22 s.", "Its runs, timed or not, include those on the perfect crystal, and the semilocal search for the defect's structures."]}}